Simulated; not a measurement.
{"formula": "Sr3Pd2Si4", "space_group": "C2/m", "property": "electric field gradients and quadrupole couplings", "method": {"name": "r²SCAN", "program": "our DFT code", "known_error": "In our tests on 74 crystals, 83 quadrupole couplings of various elements lay typically 10% from the measured ones, and within 25% four times in five, though small ones can be far off."}, "notes": ["The gradients are for atoms at rest. Vzz is the tensor's principal value of largest size. A coupling is the size of eQVzz/h, for the isotope's tabulated quadrupole moment Q (Stone, IAEA, INDC(NDS)-0833, 2021). A site's number counts its element's sites in the structure's order.", "The gradient at Pd is what is left of large parts that cancel. In our repeats of gradients over 0.3 × 10²¹ V/m² that passed our other checks, our DFT code's and VASP's sizes differed by over a quarter at 3 of 36 sites of Pd and 12 of 55 of Pt."], "caution": "Some of these results are doubtful; see the notes after them.", "values": {"sites": {"Sr1": {"Vzz_1e21_V_per_m2": -3.57, "asymmetry": 0.73, "isotope": "87Sr", "quadrupole_coupling_size_MHz": 26.3, "highest_NQR_line_MHz": 4.19}, "Sr2": {"Vzz_1e21_V_per_m2": -3.93, "asymmetry": 0.0, "isotope": "87Sr", "quadrupole_coupling_size_MHz": 29.0, "highest_NQR_line_MHz": 4.83}, "Pd": {"Vzz_1e21_V_per_m2": -10.5, "asymmetry": 0.48, "Vzz_axis": "towards a neighbouring Si", "isotope": "105Pd", "quadrupole_coupling_size_MHz": 168, "highest_NQR_line_MHz": 48.3}, "Si1": {"Vzz_1e21_V_per_m2": 0.92, "asymmetry": 0.02}, "Si2": {"Vzz_1e21_V_per_m2": 1.59, "asymmetry": 0.95}}}, "structure": {"cell": {"a": 12.048, "b": 3.984, "c": 8.809, "beta": 95.76}, "sites": [["Sr", "2a", 0, 0, 0], ["Sr", "4i", 0.3308, 0, 0.3334], ["Pd", "4i", 0.3908, 0, 0.7225], ["Si", "4i", 0.0517, 0, 0.3916], ["Si", "4i", 0.2804, 0, 0.9398]], "relaxed_in": "r²SCAN", "starting_structure": "a calculated one from the Alexandria database"}, "ground_state": {"method": "r²SCAN", "program": "our DFT code", "energy_above_hull_meV_per_atom": 21, "magnetic_order": "none"}, "notes_on_the_results": {"notes": ["By Löwdin's projections, Pd's d orbitals hold 9.30 electrons, and dxy + dx²−y² − (dxz + dyz)/2 − dz² is +0.08, with z along the axis of Vzz. These counts move charge from anions to cations, so they compare only between sites with like neighbours, and to about 0.03 electron. A positive imbalance makes Vzz more positive, but uneven p orbitals, which aren't counted, often outweigh it.", "At Sr1, Sr2, Si1 and Si2, a coarser mesh of k-points may change the gradient by up to a quarter, or by 0.04 × 10²¹ V/m² where it is small.", "Where the asymmetry is near 1, Vzz's sign and axis say little."]}, "run_times": {"this_property": ["Our DFT code, r²SCAN single point with electric field gradients, 2 runs (9 atoms): 13 s (960 k-points) and 21 s (2,058 k-points) on 16 vCPUs (AMD EPYC).", "Our DFT code, r²SCAN single point (9 atoms, 450 k-points): 11 s on 16 vCPUs (AMD EPYC).", "Together these used 12 vCPU-minutes."]}}